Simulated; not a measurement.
{"formula": "ScCu", "space_group": "Pm-3m", "property": "relaxed structure and ground state", "method": {"name": "LAK", "program": "VASP 6.6.1", "in_general": "The crystal is relaxed with density functional theory in VASP, a plane-wave PAW code, using LAK, a meta-GGA functional, with spin. DFT starts from a learned potential's guess (PET-MAD or PET-OMat) where that lies near the starting structure, and from the starting structure too where the guess goes far. A few collinear magnetic orders are tried wherever a moment survives, and the relaxation keeps the starting symmetry unless such an order lowers it. All this is at 0 K, for perfectly ordered crystals, without zero-point energy, spin–orbit coupling, a Hubbard U or long-range dispersion forces. VASP gives the energies, forces and stresses, and our own optimiser moves the atoms and the cell, with the stress corrected for the finite cutoff."}, "values": {"volume_Å3_per_atom": 17.68, "density_g_per_cm3": 5.1, "formation_energy_eV_per_atom": -0.245, "band_gap_eV": 0.0, "magnetic_order": "none"}, "structure": {"cell": {"a": 3.282}, "sites": [["Sc", "1a", 0, 0, 0], ["Cu", "1b", 0.5, 0.5, 0.5]], "relaxed_in": "LAK", "starting_structure": "a measured one from the Crystallography Open Database", "before_relaxation": {"space_group": "Pm-3m", "cell": {"a": 3.256}, "sites": [["Sc", "1a", 0, 0, 0], ["Cu", "1b", 0.5, 0.5, 0.5]]}}, "measured": ["Measured at an unlisted temperature: a = 3.256 Å (Transactions of the Metallurgical Society of AIME 224, 1082, 1962; COD 1523972). The relaxed volume is 2.4% larger."], "notes_on_the_results": {"notes": ["Relaxed ScCu: space group Pm-3m, 2 atoms in the primitive cell, 17.68 Å³ per atom, 5.10 g/cm³", "Neighbours: Sc has 8 Cu at 2.84 Å and 6 Sc at 3.28 Å. Cu has 8 Sc at 2.84 Å and 6 Cu at 3.28 Å.", "Formation energy: −0.245 eV per atom, from hcp Sc (space group P6_3/mmc, ferromagnetic in LAK, unlike the real metal) and fcc Cu (space group Fm-3m).", "Magnetism: no moments. No lower state came from starting with parallel spins.", "Band gap (LAK): none, so it is a metal. The density of states at the Fermi level, averaged over about 0.1 eV, is 0.63 per eV per atom."]}, "run_times": {"this_calculation": ["VASP, LAK single point, 3 runs (2 atoms, light settings): from 17 s (1,024 k-points) to 31 s (1,024 k-points, spin-polarised) on 4 vCPUs (Intel Xeon), summing to 70 s.", "The learned potential PET-OMat, finite-difference Hessian to precondition DFT's relaxation, 2 runs (2 atoms): 7 to 8 s each on 4 vCPUs (Intel Xeon).", "VASP, LAK relaxation, 2 runs (2 atoms, 3 steps): 64 s (1,372 k-points) and 97 s (3,456 k-points) on 4 vCPUs (Intel Xeon).", "VASP, LAK single point with band energies (2 atoms, 1,372 k-points, bands at 140 k-points): 48 s on 4 vCPUs (Intel Xeon).", "Together these used 20 vCPU-minutes."]}}